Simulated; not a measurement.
{"material": "amorphous Be₀.₅Si₀.₅O₁.₀₉N₀.₂₇ on monolayer MoS₂", "family": "amorphous insulators on monolayer channels", "design": {"channel": "MoS2", "host": "Be", "guest": "Si", "share": 0.5, "nitrogen": 0.2}, "what": "one cell of amorphous Be₀.₅Si₀.₅O₁.₀₉N₀.₂₇", "formula": "Be28N16O60Si28", "method": "Quenched from the melt with the learned potential PET-MAD, which also gave the vibrations, and relaxed with its cell in r²SCAN (our DFT code). The gap with vibrations is from one snapshot, so its difference from the gap at rest is noisy. A gap is at Γ. It passes over one filled level for every 20 anions, and up to as many empty ones that are spread over fewer than ten atoms. The optical permittivity is from r²SCAN in VASP.", "check_against_measurements": {"summary": "This method failed its check, against 20 barriers for holes by photoemission on MoS₂ and WS₂ of one or more layers. A change of insulator was 1.31 eV off (root mean square), where 0.5 was allowed and predicting no change gives 1.28. The values were 1.0 eV off, and the worst, one each of TiO₂ and ZnO, 2.5 eV. Three changes of channel on silica were 0.95 eV off, against 0.57. Six conduction edges by internal photoemission were from 0.4 eV too low to 1.4 eV too high. These figures are from before hydrogen was tethered to the anions in the melt. The channel's gap, which the barrier for electrons subtracts, is unchecked, as are the density, the permittivity and the bonds.", "properties": {}}, "caveats": ["By our own rule, a cell is partly crystallised if its cations' strongest Bragg peak is over half a perfect crystal's. Glassy ones have 0.15 to 0.4 of it, and some lie between.", "The hybrid's gaps of these glasses can miss those of real films by about 2 eV either way. Silica's is 9.9 eV against a measured 8.9 (Afanas'ev and Stesmans, 2000)."], "quench_ps": 14.4, "partly_crystallised": false, "density_g_cm3": 2.455, "optical_permittivity_zz": 2.673, "gap_ev": {"r2scan": 4.397, "hse06": 5.405, "dielectric_dependent_pbe0": 7.314, "dielectric_dependent_pbe0_with_vibrations": 7.333}, "cations": {"Be": {"anions_around": 3.393, "median_bond_angstrom": 1.612}, "Si": {"anions_around": 4.0, "median_bond_angstrom": 1.657}}, "largest_force_left_ev_angstrom": 0.043, "structure_from_learned_potential": {"lattice_angstrom": [[11.468, 0.0, 0.0], [0.0, 11.468, 0.0], [0.0, 0.0, 11.468]], "sites_fractional": [["O", 0.7591, 0.7817, 0.2619], ["Be", 0.6898, 0.0715, 0.0673], ["Be", 0.8612, 0.8653, 0.3077], ["Si", 0.8264, 0.8544, 0.0041], ["O", 0.562, 0.1947, 0.3489], ["N", 0.1593, 0.387, 0.6793], ["O", 0.9468, 0.7511, 0.3476], ["O", 0.1852, 0.1813, 0.4924], ["Be", 0.5042, 0.5061, 0.9189], ["O", 0.9675, 0.848, 0.0294], ["Be", 0.5926, 0.5053, 0.2941], ["O", 0.7896, 0.168, 0.1229], ["O", 0.3344, 0.6335, 0.3671], ["Si", 0.3593, 0.9195, 0.5955], ["N", 0.0984, 0.0174, 0.6501], ["N", 0.1035, 0.0045, 0.865], ["O", 0.1573, 0.9104, 0.0842], ["Si", 0.2776, 0.2228, 0.1709], ["Be", 0.8813, 0.0604, 0.1256], ["O", 0.0056, 0.5642, 0.7439], ["O", 0.0512, 0.0096, 0.4201], ["O", 0.1884, 0.7775, 0.4147], ["Si", 0.0718, 0.6867, 0.7051], ["O", 0.0922, 0.2478, 0.8591], ["O", 0.7957, 0.6627, 0.7633], ["Be", 0.494, 0.4023, 0.1371], ["N", 0.7437, 0.2382, 0.6647], ["O", 0.9055, 0.9954, 0.2547], ["Be", 0.8956, 0.5852, 0.8285], ["Si", 0.6727, 0.7192, 0.158], ["Be", 0.6878, 0.6009, 0.6915], ["Si", 0.2995, 0.3965, 0.9768], ["O", 0.801, 0.8717, 0.8681], ["Si", 0.2982, 0.6336, 0.8727], ["Si", 0.3948, 0.2052, 0.8383], ["O", 0.5432, 0.7571, 0.1236], ["Be", 0.7147, 0.4068, 0.9554], ["Be", 0.0777, 0.7969, 0.0882], ["N", 0.3251, 0.3374, 0.8455], ["Be", 0.0279, 0.4324, 0.7161], ["O", 0.2042, 0.6771, 0.7719], ["O", 0.6835, 0.0445, 0.5478], ["Si", 0.0651, 0.702, 0.4227], ["Be", 0.5538, 0.0843, 0.5562], ["Si", 0.2047, 0.2832, 0.7755], ["O", 0.3925, 0.7824, 0.5578], ["O", 0.2836, 0.0803, 0.1741], ["Si", 0.7649, 0.3022, 0.1617], ["O", 0.6317, 0.495, 0.9145], ["Be", 0.3644, 0.5558, 0.2603], ["O", 0.7915, 0.8668, 0.6478], ["O", 0.4141, 0.2642, 0.1934], ["O", 0.2557, 0.5387, 0.181], ["Si", 0.5716, 0.3025, 0.4391], ["O", 0.906, 0.3673, 0.7395], ["Be", 0.6044, 0.2513, 0.6782], ["Si", 0.7239, 0.9069, 0.5329], ["Be", 0.0621, 0.9637, 0.0012], ["Si", 0.826, 0.6514, 0.3064], ["Si", 0.1494, 0.0453, 0.5163], ["O", 0.8297, 0.926, 0.4341], ["Si", 0.1596, 0.2901, 0.4068], ["O", 0.4208, 0.5774, 0.8238], ["O", 0.1148, 0.6754, 0.1206], ["O", 0.7342, 0.2846, 0.8901], ["O", 0.401, 0.4558, 0.631], ["N", 0.1782, 0.2709, 0.2661], ["O", 0.7172, 0.4878, 0.6338], ["O", 0.7522, 0.7401, 0.0441], ["Be", 0.533, 0.7476, 0.5708], ["Si", 0.2068, 0.0269, 0.7529], ["O", 0.6233, 0.0789, 0.949], ["N", 0.3322, 0.7074, 0.9966], ["O", 0.6218, 0.8204, 0.502], ["O", 0.6766, 0.5974, 0.2312], ["Be", 0.2394, 0.6215, 0.0672], ["O", 0.5617, 0.6475, 0.6559], ["O", 0.4087, 0.1407, 0.9596], ["N", 0.6194, 0.3209, 0.1542], ["O", 0.9009, 0.1427, 0.8278], ["N", 0.0404, 0.45, 0.1376], ["N", 0.9934, 0.7998, 0.7593], ["O", 0.2376, 0.5862, 0.552], ["O", 0.2464, 0.4007, 0.4562], ["O", 0.7833, 0.9677, 0.0747], ["Si", 0.9174, 0.5065, 0.0828], ["O", 0.4026, 0.9322, 0.0401], ["Si", 0.828, 0.2547, 0.7842], ["N", 0.6136, 0.4331, 0.4146], ["Be", 0.7739, 0.1493, 0.5574], ["Be", 0.2807, 0.756, 0.3159], ["O", 0.5318, 0.2225, 0.7881], ["O", 0.433, 0.4367, 0.0171], ["O", 0.5628, 0.08, 0.1468], ["O", 0.2714, 0.9741, 0.4991], ["Be", 0.733, 0.4901, 0.4901], ["O", 0.4759, 0.498, 0.2307], ["O", 0.839, 0.3279, 0.279], ["O", 0.4726, 0.9979, 0.5998], ["O", 0.7945, 0.5967, 0.4271], ["O", 0.83, 0.385, 0.4994], ["Si", 0.2857, 0.9474, 0.1353], ["Be", 0.125, 0.3415, 0.1515], ["Be", 0.4973, 0.0554, 0.013], ["O", 0.9931, 0.0862, 0.0325], ["Si", 0.9171, 0.0388, 0.3911], ["O", 0.0274, 0.3333, 0.4237], ["Be", 0.0387, 0.933, 0.7462], ["Be", 0.2993, 0.6974, 0.4944], ["Be", 0.4651, 0.5568, 0.6924], ["N", 0.8627, 0.1606, 0.4473], ["N", 0.2825, 0.1542, 0.7483], ["N", 0.3301, 0.8272, 0.2104], ["Si", 0.0242, 0.1291, 0.8975], ["Be", 0.6291, 0.1899, 0.8832], ["O", 0.0457, 0.6972, 0.5636], ["N", 0.0977, 0.5755, 0.3538], ["Be", 0.2195, 0.5402, 0.4182], ["N", 0.2265, 0.3038, 0.0598], ["Si", 0.846, 0.7976, 0.7565], ["Si", 0.266, 0.452, 0.5968], ["Si", 0.8927, 0.3008, 0.4083], ["O", 0.8883, 0.5997, 0.1893], ["Be", 0.7987, 0.381, 0.6316], ["Si", 0.111, 0.5577, 0.2097], ["O", 0.2998, 0.9201, 0.7265], ["O", 0.8111, 0.4043, 0.0675], ["Si", 0.4105, 0.792, 0.0876], ["Si", 0.5436, 0.2052, 0.2062], ["O", 0.2302, 0.5252, 0.9496], ["O", 0.5427, 0.2298, 0.5572], ["O", 0.9107, 0.5617, 0.9555]]}, "structure_after_r2scan": {"lattice_angstrom": [[11.364, -0.213, -0.127], [-0.213, 11.426, 0.251], [-0.127, 0.251, 11.591]], "sites_fractional": [["O", 0.7633, 0.7826, 0.2535], ["Be", 0.6893, 0.0711, 0.0687], ["Be", 0.8633, 0.868, 0.3058], ["Si", 0.8233, 0.8565, 0.999], ["O", 0.5554, 0.1869, 0.3509], ["N", 0.1562, 0.3868, 0.676], ["O", 0.9521, 0.7559, 0.3409], ["O", 0.1908, 0.1822, 0.4956], ["Be", 0.504, 0.506, 0.9184], ["O", 0.9643, 0.8476, 0.0293], ["Be", 0.5941, 0.5004, 0.2934], ["O", 0.7903, 0.1688, 0.1221], ["O", 0.34, 0.6323, 0.368], ["Si", 0.3579, 0.9178, 0.6099], ["N", 0.0974, 0.0191, 0.6541], ["N", 0.0996, 0.0043, 0.8675], ["O", 0.1555, 0.9107, 0.0867], ["Si", 0.2743, 0.2216, 0.1738], ["Be", 0.8829, 0.0625, 0.1239], ["O", 0.0059, 0.5634, 0.7404], ["O", 0.0508, 0.0096, 0.4242], ["O", 0.1984, 0.7791, 0.4125], ["Si", 0.072, 0.6898, 0.7014], ["O", 0.0914, 0.249, 0.8594], ["O", 0.7945, 0.6571, 0.7636], ["Be", 0.4899, 0.3981, 0.1419], ["N", 0.7406, 0.2323, 0.6633], ["O", 0.9061, 0.002, 0.2552], ["Be", 0.9006, 0.5856, 0.8266], ["Si", 0.6704, 0.7212, 0.1547], ["Be", 0.6894, 0.5925, 0.6876], ["Si", 0.2975, 0.3982, 0.9779], ["O", 0.8045, 0.871, 0.8615], ["Si", 0.2984, 0.6383, 0.8725], ["Si", 0.3946, 0.2143, 0.8431], ["O", 0.5416, 0.7642, 0.1234], ["Be", 0.7175, 0.4044, 0.9472], ["Be", 0.0754, 0.7952, 0.0869], ["N", 0.3235, 0.3434, 0.8491], ["Be", 0.0275, 0.4332, 0.713], ["O", 0.206, 0.6813, 0.7682], ["O", 0.6834, 0.0405, 0.5426], ["Si", 0.0691, 0.7055, 0.4196], ["Be", 0.5556, 0.0782, 0.5602], ["Si", 0.2036, 0.286, 0.7761], ["O", 0.3887, 0.7825, 0.5713], ["O", 0.2808, 0.0783, 0.1803], ["Si", 0.7651, 0.3011, 0.1619], ["O", 0.6293, 0.4861, 0.9019], ["Be", 0.3668, 0.5538, 0.2638], ["O", 0.7883, 0.8626, 0.6442], ["O", 0.4143, 0.2624, 0.192], ["O", 0.255, 0.5407, 0.1842], ["Si", 0.5681, 0.2948, 0.4367], ["O", 0.9069, 0.3641, 0.7363], ["Be", 0.6007, 0.2497, 0.6758], ["Si", 0.7209, 0.904, 0.5279], ["Be", 0.0599, 0.9639, 0.0037], ["Si", 0.8299, 0.6513, 0.2984], ["Si", 0.1495, 0.0455, 0.5217], ["O", 0.8265, 0.923, 0.4302], ["Si", 0.1639, 0.2912, 0.4072], ["O", 0.4198, 0.5837, 0.8261], ["O", 0.1149, 0.674, 0.1152], ["O", 0.7381, 0.2825, 0.8867], ["O", 0.4, 0.4574, 0.6367], ["N", 0.1817, 0.27, 0.2693], ["O", 0.7223, 0.4856, 0.6263], ["O", 0.7448, 0.7404, 0.0386], ["Be", 0.53, 0.7468, 0.5747], ["Si", 0.2059, 0.0289, 0.7583], ["O", 0.6186, 0.0789, 0.9524], ["N", 0.3309, 0.7117, 0.994], ["O", 0.6144, 0.8185, 0.4964], ["O", 0.6769, 0.5967, 0.2273], ["Be", 0.2378, 0.6201, 0.0653], ["O", 0.5645, 0.6438, 0.6566], ["O", 0.4107, 0.1538, 0.9676], ["N", 0.6196, 0.3193, 0.157], ["O", 0.8972, 0.1365, 0.8267], ["N", 0.0384, 0.4496, 0.1433], ["N", 0.9928, 0.7961, 0.7566], ["O", 0.2365, 0.5872, 0.5501], ["O", 0.2505, 0.4042, 0.4566], ["O", 0.7841, 0.9681, 0.0685], ["Si", 0.9185, 0.5084, 0.0821], ["O", 0.3984, 0.9402, 0.0391], ["Si", 0.8264, 0.2499, 0.7819], ["N", 0.6166, 0.4261, 0.4126], ["Be", 0.7748, 0.1468, 0.5583], ["Be", 0.2878, 0.7522, 0.3156], ["O", 0.5301, 0.2288, 0.7886], ["O", 0.4326, 0.4404, 0.0206], ["O", 0.5616, 0.0779, 0.1503], ["O", 0.2706, 0.9742, 0.5116], ["Be", 0.7366, 0.4871, 0.485], ["O", 0.4738, 0.4924, 0.2336], ["O", 0.8407, 0.3273, 0.2783], ["O", 0.4775, 0.9917, 0.6172], ["O", 0.8007, 0.5948, 0.4199], ["O", 0.8359, 0.3828, 0.4977], ["Si", 0.286, 0.9485, 0.137], ["Be", 0.1264, 0.3447, 0.1545], ["Be", 0.4941, 0.0604, 0.0166], ["O", 0.9946, 0.0859, 0.0319], ["Si", 0.9164, 0.0407, 0.3912], ["O", 0.0325, 0.3348, 0.4194], ["Be", 0.0362, 0.9321, 0.7498], ["Be", 0.2976, 0.7035, 0.4989], ["Be", 0.4635, 0.5579, 0.6991], ["N", 0.865, 0.1588, 0.4498], ["N", 0.2818, 0.1593, 0.7548], ["N", 0.3325, 0.8257, 0.2077], ["Si", 0.0225, 0.127, 0.8962], ["Be", 0.6271, 0.1907, 0.8829], ["O", 0.0497, 0.7043, 0.5597], ["N", 0.0994, 0.5814, 0.3529], ["Be", 0.224, 0.5453, 0.4168], ["N", 0.2213, 0.3048, 0.0628], ["Si", 0.8442, 0.7941, 0.7548], ["Si", 0.2653, 0.4531, 0.5958], ["Si", 0.895, 0.3014, 0.4085], ["O", 0.891, 0.6014, 0.1847], ["Be", 0.8009, 0.3786, 0.6271], ["Si", 0.1102, 0.5596, 0.2119], ["O", 0.2963, 0.9216, 0.7372], ["O", 0.8099, 0.4049, 0.0641], ["Si", 0.4079, 0.7968, 0.0852], ["Si", 0.5422, 0.2006, 0.2084], ["O", 0.2284, 0.5264, 0.9498], ["O", 0.5385, 0.2215, 0.5566], ["O", 0.9154, 0.5655, 0.954]]}, "run_times": ["r²SCAN and HSE06 on the channel in our DFT code, 2 runs (3 to 12 atoms): 8 to 30 s each on 16 vCPUs (AMD EPYC, Intel Xeon).", "melt, quench and vibrations of the glass with PET-MAD, 6 runs (132 atoms): 3,693 to 4,147 s each on 4 vCPUs (AMD EPYC).", "r²SCAN relaxation of the glass in our DFT code, 6 runs (132 atoms): 195 to 330 s each on 16 vCPUs (AMD EPYC, Intel Xeon).", "levels of the glass in our DFT code, once with HSE06 and twice with dielectric-dependent PBE0, 6 runs (132 atoms): 140 to 276 s each on 16 vCPUs (AMD EPYC, Intel Xeon).", "melt and quench of the film with PET-MAD, 16 runs (158 atoms): 1,900 to 3,773 s each on 4 vCPUs (AMD EPYC, Intel Xeon).", "relaxation of the sheet on the film with PET-MAD and D3, 16 runs (194 atoms): 597 to 996 s each on 4 vCPUs (AMD EPYC).", "r²SCAN+rVV10 relaxation of the stack in our DFT code, 16 runs (194 atoms): 61 to 322 s each on 16 vCPUs (AMD EPYC, Intel Xeon)."]}